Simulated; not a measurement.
{"property": "adsorption energy", "adsorbate": "ZnEt2", "adsorbate_name": "diethylzinc", "adsorbate_formula": "C4H10Zn", "surface": "Cu(100), with half a layer of Cl in fourfold hollows (c(2×2))", "definition": "The energy of the slab with one adsorbate, less those of the relaxed clean slab and the free adsorbate, so that a negative one means binding. It has no zero-point, thermal or spin–orbit term.", "method": "Plane-wave PAW DFT, with a dipole correction and Gaussian smearing of 0.2 eV, extrapolated to none. r²SCAN+rVV10 relaxed the slabs at a cutoff of 570 eV with a shifted 2×2 mesh, and their energies are single points with a shifted 4×4 mesh. rev-vdW-DF2 and vdW-DF2 each relaxed the lowest structure and its references again, with no search of its own (so a looser form may be lower in it) and with the slab scaled to its own lattice, at 510 eV (570 for vdW-DF2). The free adsorbate is in a box, at Γ with 0.01 eV of smearing, relaxed from a conformer that the learned potential OrbMol chose. The DFT code's cutoffs are the middle of a smooth edge, and its single points have its search for lower electronic states. The slab's runs have no spin.", "slab": "The slab was cut from the bulk crystal, with 4 atomic layers. The lowest 2 are held at the bulk's places. Its cell has 64 Cu and 8 Cl, and one adsorbate on one side, which is 0.99 per nm².", "search": "The learned potential PET-MAD with D3 and another learned potential proposed poses from 240 starts and 48 further moves. DFT took a few steps in 10 trials, and went on to relax 4. The search was for the whole molecule, and didn't look for its reactions, whose products may lie much lower. Starts were put in contact, so a barrier may lie between the gas and a structure here.", "known_errors": "This sort of face wasn't checked against measurements. On others r²SCAN+rVV10 mostly bound small adsorbates too strongly, with mean errors of 23% for atoms, radicals and CO on bare metals, 31% for other molecules there and 41% on bare conducting compounds. Against the RPA on its own structures, on Cu, Ru, Mo and TiN, r²SCAN+rVV10 bound molecules more strongly by 0.42 eV on average (44%, in 38 cases), and atoms and radicals by 0.45 eV (12%, in 17). rev-vdW-DF2 did so by 21% and 13%. In 70 random cases, two searches that were at least as thorough as this one differed by over 0.05 eV in five (by up to 1.2 eV, or about 50%), and in a sixth only one of them found a minimum with the molecule whole. So a lower structure is missed in a few per cent or more. In 25 cases, 1.3 to 2 times the area moved the energy by 0.02 eV on average (1%), and 0.19 at most. On ten metallic faces two more held layers moved CO's and O's energies by 0.06 eV on average (2%), and by 0.13 at most.", "adsorption_energy_eV": {"r²SCAN+rVV10": -0.54, "rev-vdW-DF2": -0.46, "vdW-DF2": -0.53}, "agreement": "The 3 functionals agree on the sign. They span 0.08 eV, or 15% of r²SCAN+rVV10's value.", "log10_of_the_desorption_rate_per_s": {"about": "Only an estimate, which takes the binding energy for the barrier. Its prefactor of 1e16 per second is assumed, and could be off by two or three powers of ten. Each 0.1 eV of error in the energy is about another, and r²SCAN+rVV10 mostly binds too strongly, so the true rate is probably higher, and may lie outside the range. A reaction may come first.", "150 °C": {"r²SCAN+rVV10": 10, "range_over_the_functionals": [10, 11]}, "300 °C": {"r²SCAN+rVV10": 11, "range_over_the_functionals": [11, 12]}}, "in_r²SCAN+rVV10": {"geometry": {"about": "A bond here is a distance within 0.4 Å of the sum of two covalent radii, or 0.3 Å with H.", "binding": "No atom of it is within bonding distance of the surface, and it has no ordinary hydrogen bond.", "pair_that_comes_nearest_to_a_bond_ang": {"adsorbate Zn to surface Cl": 3.28}, "height_of_its_lowest_Zn_over_the_outermost_Cl_ang": 2.79, "largest_move_in_the_slab_but_for_H_ang": {"Cl": 0.03}, "shortest_distance_to_its_periodic_images_ang": 2.94}, "parts_of_the_energy_eV": {"straining_the_slab": 0.01, "straining_the_adsorbate": 0.0, "between_its_periodic_images_without_the_slab": -0.02, "joining_the_two_in_those_shapes": -0.53}, "rVV10's_term_within_the_whole_eV": -0.37, "bader_charges_e": {"net_on_the_adsorbate's_atoms": 0.03}, "dipole_of_the_free_adsorbate_debye": 0.04, "work_function_clean_and_covered_eV": [5.36, 5.31], "other_relaxed_structures": [{"binding": "No atom of it is within bonding distance of the surface, and it has no ordinary hydrogen bond.", "energy_from_the_same_zero_eV": -0.5}], "structure": {"about": "In Å, from the slab's nearest atom, with z along the outward normal.", "cell_ang": [[10.07, 0.0, 0.0], [0.0, 10.07, 0.0], [0.0, 0.0, 31.0]], "adsorbate": ["Zn 3.78 1.27 2.81", "C 0.88 1.08 3.15", "C 2.14 0.25 2.87", "H -0.03 0.47 3.16", "H 0.94 1.58 4.13", "H 0.73 1.87 2.40", "H 2.04 -0.27 1.91", "H 2.24 -0.53 3.62", "C 6.68 1.47 3.15", "C 5.42 2.29 2.85", "H 6.83 0.67 2.43", "H 7.59 2.09 3.14", "H 6.62 1.00 4.14", "H 5.31 3.10 3.58", "H 5.52 2.79 1.88"], "nearest_atoms_of_the_slab": ["Cl 0.00 0.00 0.00", "Cl 7.60 2.54 0.00", "Cl 5.06 5.05 0.02", "Cl 2.54 -2.51 0.02", "Cl 5.05 0.01 0.04", "Cl 2.54 2.53 0.04", "Cu 6.32 3.79 -1.63", "Cu 1.28 -1.25 -1.63", "Cu 6.32 1.27 -1.63", "Cu 1.28 1.27 -1.63"]}}, "as_the_other_functionals_relaxed_it": {"rev-vdW-DF2": {"lattice_longer_by_percent": 1.3, "distance_from_its_Zn_to_Cl_ang": 3.37}, "vdW-DF2": {"lattice_longer_by_percent": 5.4, "distance_from_its_Zn_to_Cl_ang": 3.41}}, "orbital_levels_from_the_vacuum_eV": {"about": "An empty level within 1.2 eV of the vacuum is left out.", "r²SCAN+rVV10": {"free_adsorbate": {"highest_filled": -5.64}}}, "runs_below": "They are those on the slab with its adsorbate, and any that ran out of memory. The references' had like inputs, and are left out with their warnings. The first steps were stopped after six on purpose, which the DFT code can call a failure.", "run_times": ["run in the DFT code that needed more memory: 34 s on 8 vCPUs (AMD EPYC).", "relaxations with a learned potential, and not DFT (87 atoms): 36 s on one shared H100.", "search for poses with the learned potential PET-MAD-S 1.6.0 and D3 (87 atoms): 1,516 s on 16 vCPUs (AMD EPYC).", "r²SCAN+rVV10 first steps from several poses in the DFT code, 3 runs (87 atoms): 707 to 1,190 s each on 8 vCPUs (AMD EPYC).", "r²SCAN+rVV10 relaxation, 4 runs (87 atoms): 119 to 153 s each on 8 vCPUs (AMD EPYC).", "r²SCAN+rVV10 single point, 4 runs (87 atoms): 247 to 1,276 s each on 16 vCPUs (AMD EPYC, Intel Xeon).", "rev-vdW-DF2 relaxation (87 atoms): 704 s on 8 vCPUs (AMD EPYC).", "rev-vdW-DF2 single point (87 atoms): 176 s on 16 vCPUs (Intel Xeon).", "vdW-DF2 relaxation (87 atoms): 1,008 s on 8 vCPUs (AMD EPYC).", "vdW-DF2 single point (87 atoms): 224 s on 16 vCPUs (AMD EPYC)."]}